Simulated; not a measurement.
{"material": "amorphous Ta₅₂Ba₁₉Ga₁₇Ge₁₂ oxide", "nominal_atomic_percent": {"Ba": 6.37, "Ga": 5.7, "Ge": 4.02, "O": 66.5, "Ta": 17.42}, "how_its_cells_were_made": "The learned potential PET-MAD-S 1.6 cooled 6 melts of about 102 atoms (starting temperature 3900 to 4500 K) at 87 to 99 K/ps, with its pressure corrected to DFT's, to 45% of their starting temperature, and then to 300 K in a few ps. VASP, in r²SCAN+rVV10 without spin, then relaxed each glass's atoms and volume at 0 K. Springs kept the hot anions from pairing. So fast a quench leaves more disorder than a real glass has, and the composition may really crystallise or unmix.", "cell": "Number 2 of 6. One cell's values scatter about the glass's.", "atoms_in_the_cell": {"Ba": 7, "Ga": 5, "Ge": 4, "O": 65, "Ta": 17}, "structure": {"method": "A learned potential's quench, last relaxed in r²SCAN+rVV10 by our DFT code.", "cubic_cell_side_angstrom": 11.226, "positions_angstrom": {"Ba": [[9.33, 2.68, 7.68], [3.16, 5.19, 11.09], [5.24, 8.97, 5.38], [3.64, 5.41, 6.74], [7.18, 11.06, 1.53], [9.66, 2.81, 3.09], [6.33, 9.35, 9.17]], "Ga": [[0.3, 9.79, 0.56], [7.2, 4.3, 0.62], [0.31, 6.4, 7.83], [0.51, 3.91, 5.77], [10.85, 8.66, 3.15]], "Ge": [[10.69, 9.51, 8.76], [4.35, 2.22, 9.13], [8.85, 7.89, 0.38], [7.12, 2.06, 10.13]], "O": [[3.39, 2.38, 7.65], [1.41, 7.86, 6.95], [10.64, 5.05, 8.83], [6.32, 5.48, 10.76], [2.72, 5.23, 2.8], [1.64, 9.89, 4.7], [1.85, 9.08, 11.04], [0.97, 7.44, 3.26], [10.87, 9.84, 6.85], [5.01, 3.99, 8.69], [1.54, 1.42, 3.13], [10.26, 8.49, 1.34], [2.1, 2.97, 1.22], [3.02, 11.22, 1.25], [3.27, 9.18, 2.72], [9.99, 6.96, 6.67], [9.05, 9.01, 8.28], [2.36, 6.49, 8.93], [7.87, 7.08, 1.59], [0.27, 7.94, 9.15], [0.6, 10.13, 2.38], [8.97, 4.46, 0.99], [6.88, 1.98, 3.71], [10.23, 2.89, 10.55], [7.65, 7.6, 6.03], [4.06, 2.67, 10.81], [10.86, 0.86, 8.76], [8.33, 0.81, 9.94], [7.86, 9.16, 11.09], [6.98, 4.93, 4.74], [5.08, 3.19, 5.57], [7.73, 10.28, 6.46], [1.2, 5.28, 6.63], [1.56, 2.51, 9.73], [2.67, 2.88, 5.04], [3.19, 0.68, 9.54], [4.26, 3.08, 3.01], [9.27, 6.62, 10.51], [0.67, 2.45, 6.95], [3.96, 8.35, 10.1], [5.67, 6.72, 8.24], [3.49, 7.16, 4.78], [5.95, 7.45, 3.57], [6.41, 4.69, 2.31], [2.39, 0.36, 6.68], [6.79, 2.44, 0.57], [9.76, 9.04, 4.54], [5.57, 0.76, 6.16], [7.69, 3.59, 9.52], [3.68, 0.34, 4.34], [0.77, 0.55, 0.11], [8.93, 6.33, 4.02], [6.99, 10.5, 3.92], [5.88, 1.33, 9.11], [9.57, 0.89, 1.27], [8.85, 1.42, 5.36], [1.27, 10.2, 8.59], [7.74, 5.06, 7.41], [0.54, 5.33, 0.3], [5.24, 9.95, 0.41], [10.33, 10.16, 10.4], [3.72, 7.28, 1.34], [0.63, 3.86, 3.92], [3.35, 9.18, 7.55], [9.85, 4.29, 5.72]], "Ta": [[1.6, 9.66, 6.55], [2.26, 10.94, 3.14], [10.26, 4.93, 10.7], [2.3, 3.35, 3.12], [5.87, 3.49, 3.9], [8.67, 5.78, 5.89], [10.13, 1.05, 10.76], [6.43, 5.19, 8.88], [2.36, 8.34, 9.05], [9.05, 8.84, 6.3], [7.27, 0.48, 5.24], [7.24, 6.31, 3.12], [2.78, 7.14, 3.12], [3.8, 1.57, 5.84], [1.41, 1.3, 8.26], [2.46, 1.51, 0.01], [3.66, 9.13, 0.7]]}}, "density": {"method": "The volume that VASP's r²SCAN+rVV10 gave after the learned potential's quench.", "known_error": "It was 4% from the measured density (root mean square) in 45 oxide glasses and dense films.", "g_per_cm3": 6.71}, "thermal_conductivity": {"method": "Calculated by the harmonic theory of Allen and Feldman, in r²SCAN+rVV10 without spin, by our plane-wave PAW DFT code. That relaxed the cell's atoms again at its volume, to 0.003 eV/Å, and found its force constants by perturbation theory, at 500 eV and Γ. They were interpolated to 4×4×4 wavevectors, with the long-ranged forces of the Born charges. A mode's diffusivity sums its couplings to the others by the heat flux, and we gave that sum's delta function a Gaussian's standard deviation of 1.1 meV, which is four spacings of the lower half of the modes. The modes have Bose–Einstein statistics, and the structure is frozen at every temperature. Anharmonicity, the long free paths of sound waves, any electrons' heat and a film's interfaces are left out.", "known_error": "It usually reads low, and it failed its check on films. For about 55 bulk oxide glasses at room temperature, it gave a median 0.8 of the measured value, and 0.65 to 1.1 for eight in ten. About a quarter of those were measured as diffusivities, which we multiplied by our own heat capacities. For 19 oxide and nitride films the median was 0.8 too, but that range was 0.5 to 1.6, and it predicted the changes between one laboratory's films no better than assuming none. In–Zn and In–Ga–Zn oxides read 0.45 to 0.75, and no oxide of Hf or Zr could be checked. Other temperatures are nearly unchecked, and the cold values can be much lower still, as Si₃N₄'s was at 100 K.", "at_300_k_w_per_m_k": 0.575, "along_x_y_and_z_at_300_k_w_per_m_k": [0.545, 0.585, 0.594], "by_temperature_w_per_m_k": {"100 K": 0.317, "150 K": 0.414, "200 K": 0.484, "250 K": 0.536, "300 K": 0.575, "400 K": 0.624, "500 K": 0.653, "600 K": 0.671}}, "dielectric_response": {"method": "Perturbation theory in r²SCAN+rVV10 by our DFT code, on a shifted 2×2×2 mesh, with the ions' part from the harmonic modes at Γ. One soft mode can dominate that part in a cell.", "known_error": "These weren't themselves checked against measurements. In 356 oxide cells both constants were a median 2% above those of a method in VASP, whose static constant erred by about 25% against measured oxides. That one was 1.6 to 1.8 times too high for five of nine films with much La or Zr, and only 0.4 to 0.6 of the four highest measured constants, those of Nb₂O₅, SrTa₂O₆, LaLuO₃ and a bismuth borate.", "electronic_dielectric_constant": 3.78, "static_dielectric_constant": 15.7, "mean_born_charges_e": {"Ba": 2.87, "Ga": 3.31, "Ge": 3.62, "O": -2.22, "Ta": 5.49}}, "run_times": ["r²SCAN+rVV10 relaxation, perturbation theory with a field and Allen–Feldman sums in our DFT code (98 atoms): 639 s on 16 vCPUs (AMD EPYC)."]}